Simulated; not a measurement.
{"series": "A free film of anatase (I4₁/amd) TiO2 with (112) faces, at its crystal's own lattice, bare", "what_changes": "the thickness", "about": "These values are gathered from the members' own records, and the series may have further members that aren't given here. A pair of members is compared in the methods that have both. The methods disagree on it if two put it in opposite orders, each by more than any stated margin, and it's otherwise too close to tell if one is within that margin. Signs are counted likewise. A percentage is null where the mean size is within the margin. Agreement between methods doesn't show that they're right.", "quantities": [{"quantity": "the mean surface energy of its two faces, in J/m²", "methods_and_checks": ["Single points, in VASP unless another code is named, on r²SCAN+rVV10 structures that the learned potential PET-MAD searched, at 0 K with static nuclei. One-shot HSE06 is HSE06's energy and levels on r²SCAN+rVV10's orbitals, without self-consistency. r²SCAN+rVV10's bare surface energies, as means over Wulff shapes, against 17 measured on oxides, nearly all by calorimetry on powders: 28% off on average (our mark is 25%), and 7 are too large in size; the changes between them are 79% off (mark 50%), and 37 of 49 go the right way. This missed our marks. The measurements disagree too: monoclinic ZrO2 has 3.45 J/m² by its heat of solution (Radha et al., 2009), and 1.93 by that of adsorbing water (Drazin and Castro, 2015). r²SCAN+rVV10's shifts of the outer atoms, against 18 from diffraction on TiO2, Al2O3, MgO and ZnO: 64% off on average (our mark is 40%), and 12 are too large in size; 16 of 18 have the right sign. This missed our marks. A search with twice the effort, from another seed, found a lower form, by over 0.02 J/m², in 0 of 40 bare films that keep their phase. The largest gain was 0.00 J/m², or 0% of their mean surface energy. The records give the forms so found, but a film with no such start may have missed as much."], "members": [{"member": "2 layers", "note": "It has left its phase, as it was cut."}, {"member": "3 layers", "r²SCAN+rVV10": 1.143, "r²SCAN": 0.958, "PBEsol": 0.844, "LDA": 1.055, "one-shot HSE06": 0.826, "HSE06": 0.839}, {"member": "4 layers", "r²SCAN+rVV10": 1.167, "r²SCAN": 0.978, "PBEsol": 0.866, "LDA": 1.078, "one-shot HSE06": 0.847, "HSE06": 0.86}, {"member": "6 layers", "r²SCAN+rVV10": 1.18, "r²SCAN": 0.989, "PBEsol": 0.878, "LDA": 1.089, "one-shot HSE06": 0.859, "HSE06": 0.872}, {"member": "8 layers", "r²SCAN+rVV10": 1.182, "r²SCAN": 0.99, "PBEsol": 0.879, "LDA": 1.09, "one-shot HSE06": 0.858, "HSE06": 0.871}, {"member": "10 layers", "r²SCAN+rVV10": 1.182, "r²SCAN": 0.99, "PBEsol": 0.879, "LDA": 1.09, "one-shot HSE06": 0.858}], "agreement": {"margin": 0.02, "all methods": {"on_each_member's_sign": {"agree": 5, "disagree": 0}, "on_each_pair's_order": {"agree": 3, "disagree": 0, "too_close_to_tell": 7}}, "r²SCAN against r²SCAN+rVV10": {"on_each_member's_sign": {"agree": 5, "disagree": 0}, "on_each_pair's_order": {"agree": 3, "disagree": 0, "too_close_to_tell": 7}, "mean_difference": -0.19, "mean_absolute_difference_as_percent_of_the_mean_size": 16.2, "mean_absolute_difference_in_changes_between_members_as_percent_of_their_mean_size": null}, "PBEsol against r²SCAN+rVV10": {"on_each_member's_sign": {"agree": 5, "disagree": 0}, "on_each_pair's_order": {"agree": 4, "disagree": 0, "too_close_to_tell": 6}, "mean_difference": -0.302, "mean_absolute_difference_as_percent_of_the_mean_size": 25.8, "mean_absolute_difference_in_changes_between_members_as_percent_of_their_mean_size": null}, "LDA against r²SCAN+rVV10": {"on_each_member's_sign": {"agree": 5, "disagree": 0}, "on_each_pair's_order": {"agree": 4, "disagree": 0, "too_close_to_tell": 6}, "mean_difference": -0.0904, "mean_absolute_difference_as_percent_of_the_mean_size": 7.7, "mean_absolute_difference_in_changes_between_members_as_percent_of_their_mean_size": null}, "one-shot HSE06 against r²SCAN+rVV10": {"on_each_member's_sign": {"agree": 5, "disagree": 0}, "on_each_pair's_order": {"agree": 4, "disagree": 0, "too_close_to_tell": 6}, "mean_difference": -0.321, "mean_absolute_difference_as_percent_of_the_mean_size": 27.4, "mean_absolute_difference_in_changes_between_members_as_percent_of_their_mean_size": null}, "HSE06 against r²SCAN+rVV10": {"on_each_member's_sign": {"agree": 4, "disagree": 0}, "on_each_pair's_order": {"agree": 3, "disagree": 0, "too_close_to_tell": 3}, "mean_difference": -0.307, "mean_absolute_difference_as_percent_of_the_mean_size": 26.3, "mean_absolute_difference_in_changes_between_members_as_percent_of_their_mean_size": 16.9}}}, {"quantity": "the film's energy over the compound's usual crystal, in meV per cation", "methods_and_checks": ["Single points, in VASP unless another code is named, on r²SCAN+rVV10 structures that the learned potential PET-MAD searched, at 0 K with static nuclei. One-shot HSE06 is HSE06's energy and levels on r²SCAN+rVV10's orbitals, without self-consistency. r²SCAN+rVV10's bare surface energies, as means over Wulff shapes, against 17 measured on oxides, nearly all by calorimetry on powders: 28% off on average (our mark is 25%), and 7 are too large in size; the changes between them are 79% off (mark 50%), and 37 of 49 go the right way. This missed our marks. The measurements disagree too: monoclinic ZrO2 has 3.45 J/m² by its heat of solution (Radha et al., 2009), and 1.93 by that of adsorbing water (Drazin and Castro, 2015). r²SCAN+rVV10's shifts of the outer atoms, against 18 from diffraction on TiO2, Al2O3, MgO and ZnO: 64% off on average (our mark is 40%), and 12 are too large in size; 16 of 18 have the right sign. This missed our marks. A search with twice the effort, from another seed, found a lower form, by over 0.02 J/m², in 0 of 40 bare films that keep their phase. The largest gain was 0.00 J/m², or 0% of their mean surface energy. The records give the forms so found, but a film with no such start may have missed as much."], "members": [{"member": "2 layers", "note": "It has left its phase, as it was cut.", "r²SCAN+rVV10": 813.1, "r²SCAN": 621.3, "PBEsol": 514.9, "LDA": 731.4, "one-shot HSE06": 458.9, "HSE06": 469.0}, {"member": "3 layers", "r²SCAN+rVV10": 689.1, "r²SCAN": 538.3, "PBEsol": 448.8, "LDA": 604.1, "one-shot HSE06": 410.6, "HSE06": 417.1}, {"member": "4 layers", "r²SCAN+rVV10": 526.4, "r²SCAN": 402.2, "PBEsol": 330.5, "LDA": 454.6, "one-shot HSE06": 294.8, "HSE06": 299.6}, {"member": "6 layers", "r²SCAN+rVV10": 353.7, "r²SCAN": 257.5, "PBEsol": 202.7, "LDA": 294.4, "one-shot HSE06": 169.9, "HSE06": 172.8}, {"member": "8 layers", "r²SCAN+rVV10": 264.5, "r²SCAN": 182.7, "PBEsol": 136.5, "LDA": 212.0, "one-shot HSE06": 104.8, "HSE06": 106.5}, {"member": "10 layers", "r²SCAN+rVV10": 210.8, "r²SCAN": 137.7, "PBEsol": 96.5, "LDA": 162.5, "one-shot HSE06": 65.6}], "agreement": {"margin": 3.0, "all methods": {"on_each_member's_sign": {"agree": 6, "disagree": 0}, "on_each_pair's_order": {"agree": 15, "disagree": 0}}, "r²SCAN against r²SCAN+rVV10": {"on_each_member's_sign": {"agree": 6, "disagree": 0}, "on_each_pair's_order": {"agree": 15, "disagree": 0}, "mean_difference": -120.0, "mean_absolute_difference_as_percent_of_the_mean_size": 25.1, "mean_absolute_difference_in_changes_between_members_as_percent_of_their_mean_size": 18.6}, "PBEsol against r²SCAN+rVV10": {"on_each_member's_sign": {"agree": 6, "disagree": 0}, "on_each_pair's_order": {"agree": 15, "disagree": 0}, "mean_difference": -188.0, "mean_absolute_difference_as_percent_of_the_mean_size": 39.5, "mean_absolute_difference_in_changes_between_members_as_percent_of_their_mean_size": 29.2}, "LDA against r²SCAN+rVV10": {"on_each_member's_sign": {"agree": 6, "disagree": 0}, "on_each_pair's_order": {"agree": 15, "disagree": 0}, "mean_difference": -66.4, "mean_absolute_difference_as_percent_of_the_mean_size": 13.9, "mean_absolute_difference_in_changes_between_members_as_percent_of_their_mean_size": 6.4}, "one-shot HSE06 against r²SCAN+rVV10": {"on_each_member's_sign": {"agree": 6, "disagree": 0}, "on_each_pair's_order": {"agree": 15, "disagree": 0}, "mean_difference": -226.0, "mean_absolute_difference_as_percent_of_the_mean_size": 47.3, "mean_absolute_difference_in_changes_between_members_as_percent_of_their_mean_size": 32.5}, "HSE06 against r²SCAN+rVV10": {"on_each_member's_sign": {"agree": 5, "disagree": 0}, "on_each_pair's_order": {"agree": 10, "disagree": 0}, "mean_difference": -236.0, "mean_absolute_difference_as_percent_of_the_mean_size": 44.7, "mean_absolute_difference_in_changes_between_members_as_percent_of_their_mean_size": 32.3}}}, {"quantity": "the film's gap, in eV", "methods_and_checks": ["Single points, in VASP unless another code is named, on r²SCAN+rVV10 structures that the learned potential PET-MAD searched, at 0 K with static nuclei. One-shot HSE06 is HSE06's energy and levels on r²SCAN+rVV10's orbitals, without self-consistency. The crystals' ionisation energies in HSE06, one-shot or self-consistent, against 9 from photoemission on oxides and GaN: 7% off on average (our mark is 10%), and 3 are too large in size; the changes between them are 71% off (mark 50%), and 24 of 27 go the right way. This missed our marks. A search with twice the effort, from another seed, found a lower form, by over 0.02 J/m², in 0 of 40 bare films that keep their phase. The largest gain was 0.00 J/m², or 0% of their mean surface energy. The records give the forms so found, but a film with no such start may have missed as much. One-shot gaps are wider than self-consistent ones by 10% in TiO2, 32% in CeO2, and within 5% of them in our other compounds that had both."], "members": [{"member": "2 layers", "note": "It has left its phase, as it was cut.", "r²SCAN+rVV10": 3.98, "one-shot HSE06": 5.58, "HSE06": 5.21}, {"member": "3 layers", "r²SCAN+rVV10": 3.1, "one-shot HSE06": 4.63, "HSE06": 4.26}, {"member": "4 layers", "r²SCAN+rVV10": 2.93, "one-shot HSE06": 4.46, "HSE06": 4.08}, {"member": "6 layers", "r²SCAN+rVV10": 2.71, "one-shot HSE06": 4.22, "HSE06": 3.84}, {"member": "8 layers", "r²SCAN+rVV10": 2.63, "one-shot HSE06": 4.15, "HSE06": 3.77}, {"member": "10 layers", "r²SCAN+rVV10": 2.59, "one-shot HSE06": 4.11}], "agreement": {"margin": 0.05, "all methods": {"on_each_member's_sign": {"agree": 6, "disagree": 0}, "on_each_pair's_order": {"agree": 14, "disagree": 0, "too_close_to_tell": 1}}, "one-shot HSE06 against r²SCAN+rVV10": {"on_each_member's_sign": {"agree": 6, "disagree": 0}, "on_each_pair's_order": {"agree": 14, "disagree": 0, "too_close_to_tell": 1}, "mean_difference": 1.54, "mean_absolute_difference_as_percent_of_the_mean_size": 51.3, "mean_absolute_difference_in_changes_between_members_as_percent_of_their_mean_size": 5.7}, "HSE06 against r²SCAN+rVV10": {"on_each_member's_sign": {"agree": 5, "disagree": 0}, "on_each_pair's_order": {"agree": 10, "disagree": 0}, "mean_difference": 1.16, "mean_absolute_difference_as_percent_of_the_mean_size": 37.9, "mean_absolute_difference_in_changes_between_members_as_percent_of_their_mean_size": 7.1}}}, {"quantity": "the crystal's ionisation energy through the film's faces, as their mean, in eV", "methods_and_checks": ["Single points, in VASP unless another code is named, on r²SCAN+rVV10 structures that the learned potential PET-MAD searched, at 0 K with static nuclei. One-shot HSE06 is HSE06's energy and levels on r²SCAN+rVV10's orbitals, without self-consistency. The crystals' ionisation energies in HSE06, one-shot or self-consistent, against 9 from photoemission on oxides and GaN: 7% off on average (our mark is 10%), and 3 are too large in size; the changes between them are 71% off (mark 50%), and 24 of 27 go the right way. This missed our marks. A search with twice the effort, from another seed, found a lower form, by over 0.02 J/m², in 0 of 40 bare films that keep their phase. The largest gain was 0.00 J/m², or 0% of their mean surface energy. The records give the forms so found, but a film with no such start may have missed as much. One-shot gaps are wider than self-consistent ones by 10% in TiO2, 32% in CeO2, and within 5% of them in our other compounds that had both."], "members": [{"member": "2 layers", "note": "It has left its phase, as it was cut."}, {"member": "3 layers", "r²SCAN+rVV10": 8.19, "one-shot HSE06": 8.89, "HSE06": 8.95}, {"member": "4 layers", "r²SCAN+rVV10": 8.16, "one-shot HSE06": 8.86, "HSE06": 8.93}, {"member": "6 layers", "r²SCAN+rVV10": 8.17, "one-shot HSE06": 8.87, "HSE06": 8.95}, {"member": "8 layers", "r²SCAN+rVV10": 8.17, "one-shot HSE06": 8.87, "HSE06": 8.94}, {"member": "10 layers", "r²SCAN+rVV10": 8.17, "one-shot HSE06": 8.87}], "agreement": {"margin": 0.05, "all methods": {"on_each_member's_sign": {"agree": 5, "disagree": 0}, "on_each_pair's_order": {"agree": 0, "disagree": 0, "too_close_to_tell": 10}}, "one-shot HSE06 against r²SCAN+rVV10": {"on_each_member's_sign": {"agree": 5, "disagree": 0}, "on_each_pair's_order": {"agree": 0, "disagree": 0, "too_close_to_tell": 10}, "mean_difference": 0.7, "mean_absolute_difference_as_percent_of_the_mean_size": 8.6, "mean_absolute_difference_in_changes_between_members_as_percent_of_their_mean_size": null}, "HSE06 against r²SCAN+rVV10": {"on_each_member's_sign": {"agree": 4, "disagree": 0}, "on_each_pair's_order": {"agree": 0, "disagree": 0, "too_close_to_tell": 6}, "mean_difference": 0.77, "mean_absolute_difference_as_percent_of_the_mean_size": 9.4, "mean_absolute_difference_in_changes_between_members_as_percent_of_their_mean_size": null}}}, {"quantity": "the mean surface stress, in N/m", "methods_and_checks": ["Single points, in VASP unless another code is named, on r²SCAN+rVV10 structures that the learned potential PET-MAD searched, at 0 K with static nuclei. One-shot HSE06 is HSE06's energy and levels on r²SCAN+rVV10's orbitals, without self-consistency. It hasn't been checked against measurements. A search with twice the effort, from another seed, found a lower form, by over 0.02 J/m², in 0 of 40 bare films that keep their phase. The largest gain was 0.00 J/m², or 0% of their mean surface energy. The records give the forms so found, but a film with no such start may have missed as much."], "members": [{"member": "2 layers", "note": "It has left its phase, as it was cut."}, {"member": "3 layers", "r²SCAN+rVV10": -0.74}, {"member": "4 layers", "r²SCAN+rVV10": -0.72}, {"member": "6 layers", "r²SCAN+rVV10": -0.75}, {"member": "8 layers", "r²SCAN+rVV10": -0.74}, {"member": "10 layers", "r²SCAN+rVV10": -0.74}]}]}